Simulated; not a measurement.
{"formula": "TaIrSe4", "space_group": "Cm", "property": "infrared spectrum", "method": {"name": "r²SCAN+rVV10, from the harmonic vibrations at Γ and the Born charges, with the response to a field in r²SCAN", "program": "dft", "known_error": "In our tests of r²SCAN on 200 measured infrared and Raman lines of 41 crystals, half of the frequencies were within 1.6% and nine in ten within 7%, soft ones worst, but no intensity was compared with a measurement."}, "notes": ["By symmetry, the optical modes are 10A′ + 5A″, seen in both Raman and infrared spectra.", "Only a few kinds of bond are examined in naming a mode's motion, so it may also stretch others.", "The lines are at their harmonic, transverse frequencies. Stability away from Γ wasn't calculated. Intensities are areas, averaged over directions and for a mole of the formula as it's written. A relative one has the largest as 100. Brackets give the direction of the field that is absorbed. Only the main shares of the kinetic energy are given.", "The values leave out spin–orbit coupling.", "The remaining notes are on the crystal's structure and ground state.", "With spin–orbit coupling a gap in r²SCAN+rVV10 is usually too narrow, so it needn't be nearer the real one than the gap without."], "caution": "The crystal's structure or ground state is in some doubt; see the notes after the results.", "structure": {"cell": {"a": 12.976, "b": 3.595, "c": 5.847, "beta": 104.41}, "sites": [["Ir", "2a", 0, 0, 0], ["Ta", "2a", 0.4908, 0, 0.598], ["Se", "2a", 0.1027, 0, 0.4283], ["Se", "2a", 0.394, 0, 0.1318], ["Se", "2a", 0.6336, 0, 0.9621], ["Se", "2a", 0.8543, 0, 0.6221]], "relaxed_in": "r²SCAN+rVV10", "starting_structure": "a calculated one from the Alexandria database"}, "values": {"infrared_active_lines": 15, "strongest_line_cm-1": 126, "its_intensity_km_per_mol": 275, "total_intensity_km_per_mol": 727, "highest_polar_longitudinal_frequency_cm-1": 290, "lines": [{"frequency_cm-1": 92, "symmetry": "A″ (∥ b)", "relative_intensity": 26, "raman_active": true, "kinetic_energy": "Ta 39%, Se 33%, Ir 28%"}, {"frequency_cm-1": 102, "symmetry": "A′ (⊥ b)", "relative_intensity": 1, "raman_active": true, "kinetic_energy": "Se 53%, Ta 26%, Ir 21%"}, {"frequency_cm-1": 126, "symmetry": "A″ (∥ b)", "relative_intensity": 100, "raman_active": true, "kinetic_energy": "Se 83%, Ta 16%", "motion": "stretches Ta–Se"}, {"frequency_cm-1": 144, "symmetry": "A′ (⊥ b)", "relative_intensity": 21, "raman_active": true, "kinetic_energy": "Se 52%, Ta 34%"}, {"frequency_cm-1": 166, "symmetry": "A″ (∥ b)", "relative_intensity": 49, "raman_active": true, "kinetic_energy": "Se 86%", "motion": "stretches Ta–Se"}, {"frequency_cm-1": 172, "symmetry": "A′ (⊥ b)", "relative_intensity": 1, "raman_active": true, "kinetic_energy": "Se 80%"}, {"frequency_cm-1": 176, "symmetry": "A′ (⊥ b)", "relative_intensity": 0, "raman_active": true, "kinetic_energy": "Se 78%, Ir 16%", "motion": "stretches Ir–Se"}, {"frequency_cm-1": 180, "symmetry": "A″ (∥ b)", "relative_intensity": 34, "raman_active": true, "kinetic_energy": "Se 91%", "motion": "stretches Ir–Se"}, {"frequency_cm-1": 184, "symmetry": "A′ (⊥ b)", "relative_intensity": 5, "raman_active": true, "kinetic_energy": "Se 76%, Ir 22%"}, {"frequency_cm-1": 205, "symmetry": "A′ (⊥ b)", "relative_intensity": 11, "raman_active": true, "kinetic_energy": "Se 78%, Ta 17%", "motion": "stretches Ta–Se"}, {"frequency_cm-1": 223, "symmetry": "A″ (∥ b)", "relative_intensity": 0, "raman_active": true, "kinetic_energy": "Se 62%, Ir 38%", "motion": "stretches Ir–Se"}, {"frequency_cm-1": 223, "symmetry": "A′ (⊥ b)", "relative_intensity": 2, "raman_active": true, "kinetic_energy": "Se 67%, Ir 21%", "motion": "stretches Ir–Se"}, {"frequency_cm-1": 233, "symmetry": "A′ (⊥ b)", "relative_intensity": 3, "raman_active": true, "kinetic_energy": "Se 81%", "motion": "stretches Ir–Se and Ta–Se"}, {"frequency_cm-1": 248, "symmetry": "A′ (⊥ b)", "relative_intensity": 10, "raman_active": true, "kinetic_energy": "Se 80%", "motion": "stretches Ta–Se and Ir–Se"}, {"frequency_cm-1": 290, "symmetry": "A′ (⊥ b)", "relative_intensity": 0, "raman_active": true, "kinetic_energy": "Se 63%, Ta 27%", "motion": "stretches Ta–Se"}]}, "ground_state": {"method": "r²SCAN+rVV10", "program": "dft", "energy_above_hull_meV_per_atom": 10, "magnetic_order": "none"}, "notes_on_the_results": {"notes": ["The Born charges, as means over directions and each element's atoms, are −1.47 for Ir, 4.30 for Ta and −0.71 for Se. A line's dipole needn't follow from the mean Born charges, since their principal values run from −2.57 to −0.88 for Ir, from 0.94 to 7.93 for Ta and from −3.23 to 0.43 for Se.", "The remaining notes are on the crystal's structure and ground state.", "The crystal lies 10 meV per atom above another structure of this formula, one built by analogy with a form of TaIrTe₄, in space group Pmn2_1.", "At its size, the gap in r²SCAN+rVV10 is typically 20 to 40% too narrow, by our tests, and can be under half the real one."]}, "run_times": {"this_property": ["r²SCAN+rVV10 finite-difference Γ-point phonons with their ground state (6 atoms, 336 k-points): 3.4 min on 16 vCPUs (Intel Xeon).", "r²SCAN DFPT permittivity and Born charges with their ground state (6 atoms, 336 k-points, 2,304-point k-mesh for the density and further k-points of its own for the field's response): 4.1 min on 16 vCPUs (AMD EPYC).", "Together these used 2.0 vCPU-hours."]}}